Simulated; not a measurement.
{"formula": "Y4AsPTe2", "space_group": "P2/m", "property": "electric field gradients and quadrupole couplings", "method": {"name": "r²SCAN+rVV10", "program": "dft", "known_error": "In our tests on 74 crystals, 83 quadrupole couplings of various elements lay typically 10% from the measured ones, and within 25% four times in five, though small ones can be far off."}, "notes": ["The gradients are for atoms at rest. Vzz is the tensor's principal value of largest size. A coupling is the size of eQVzz/h, for the isotope's tabulated quadrupole moment Q (Stone, IAEA, INDC(NDS)-0833, 2021). A site's number counts its element's sites in the structure's order.", "Spin–orbit coupling is left out, which can move the gradients at and beside Te. In our tests it moved some heavy elements' by next to nothing, and Bi's in Bi₂Se₃ by over half."], "caution": "Some of these results are doubtful; see the notes after them.", "structure": {"cell": {"a": 7.185, "b": 4.147, "c": 7.424, "beta": 108.87}, "sites": [["Y", "2m", 0.2675, 0, 0.7869], ["Y", "2n", 0.2438, 0.5, 0.2155], ["As", "1a", 0, 0, 0], ["P", "1e", 0.5, 0.5, 0], ["Te", "1f", 0, 0.5, 0.5], ["Te", "1g", 0.5, 0, 0.5]], "relaxed_in": "r²SCAN+rVV10", "starting_structure": "a calculated one from the Alexandria database"}, "values": {"sites": {"Y1": {"Vzz_1e21_V_per_m2": 0.35, "asymmetry": 0.1}, "Y2": {"Vzz_1e21_V_per_m2": 0.51, "asymmetry": 0.07}, "As": {"Vzz_1e21_V_per_m2": 0.63, "asymmetry": 0.57, "Vzz_axis": "at 59° to its shortest bond (to Y)", "isotope": "75As", "quadrupole_coupling_size_MHz": 4.72, "highest_NQR_line_MHz": 2.49}, "P": {"Vzz_1e21_V_per_m2": 0.3, "asymmetry": 0.57}, "Te1": {"Vzz_1e21_V_per_m2": 3.62, "asymmetry": 0.4}, "Te2": {"Vzz_1e21_V_per_m2": 4.01, "asymmetry": 0.34}}}, "ground_state": {"method": "r²SCAN+rVV10", "program": "dft", "energy_above_hull_meV_per_atom": 15, "magnetic_order": "none"}, "notes_on_the_results": {"notes": ["At As, a coarser mesh of k-points changes the gradient by 15%.", "By Löwdin's projections, As's p orbital along the axis of Vzz holds 1.37 electrons, and the two across it 1.35 each on average. These counts move charge from anions to cations, so they compare only between sites with like neighbours, and to about 0.03 electron. In our tests an imbalance of under 0.2 electron followed the gradient poorly.", "At Y1, Y2, P, Te1 and Te2, a coarser mesh of k-points may change the gradient by up to a quarter, or by 0.04 × 10²¹ V/m² where it is small."]}, "run_times": {"this_property": ["r²SCAN+rVV10 single point with electric field gradients, 2 runs (8 atoms): 18 s (936 k-points) and 29 s (1,936 k-points) on 16 vCPUs (AMD EPYC).", "r²SCAN+rVV10 single point (8 atoms, 420 k-points): 15 s on 16 vCPUs (AMD EPYC).", "Together these used 17 vCPU-minutes."]}}